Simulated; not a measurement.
{"formula": "ZrS2", "space_group": "P6_3mc", "property": "point defect", "of": {"defect": "interstitial S"}, "method": {"name": "DD-RSH-CAM supercell at one k-point, with the atoms held where r²SCAN+rVV10 left them after a search in PBEsol, and corrected for its size", "program": "VASP 6.6.1, with our DFT code for the band gap and the permittivities, and pydefect 0.10.1 for the correction"}, "notes": ["Charges from +2 to −2 were calculated, in a supercell of 54 atoms whose images lie 11.0 Å apart. There, at one mean-value k-point, away from Γ, VASP relaxed 19 defect structures with PBEsol, and then, with r²SCAN+rVV10, the best at each charge that the defect held. A relaxation stops, often at its first step in the second functional, once it is predicted to gain under 4 meV more in the first or 8 meV in the second, and that gain is counted. One that runs out of steps may have up to 50 meV left. The size correction (after Kumagai and Oba) uses a static permittivity of 5 to 43 by axis.", "Only its likeliest places were calculated, so a lower one may have been missed. Only the nearest neighbours are listed, so longer bonds may be left out.", "The remaining notes are on the crystal's structure and ground state.", "The gap in r²SCAN+rVV10 is typically 20 to 30% too narrow, by our tests."], "structure": {"cell": {"a": 3.677, "c": 11.854}, "sites": [["Zr", "2b", "1/3", "2/3", 0], ["S", "2a", 0, 0, 0.1216], ["S", "2b", "1/3", "2/3", 0.3785]], "relaxed_in": "r²SCAN+rVV10", "starting_structure": "a calculated one from the Open Quantum Materials Database"}, "values": {"host_band_gap_eV": 1.98, "stable_charges": [2, 0, -2], "transition_levels": [{"charges": "+2/0", "above_valence_band_eV": 0.72, "below_conduction_band_eV": 1.26}, {"charges": "0/-2", "above_valence_band_eV": 1.86, "below_conduction_band_eV": 0.12}]}, "ground_state": {"method": "r²SCAN+rVV10", "program": "our DFT code", "energy_above_hull_meV_per_atom": 0, "magnetic_order": "none"}, "notes_on_the_results": {"notes": ["VASP then ran DD-RSH-CAM on five of the defect's structures and on the perfect cell, with the atoms held. Those are the states that were stable in r²SCAN or might become so, and the hybrid hasn't tested any other charge. The valence-band top is the perfect cell's highest level, moved by r²SCAN's step from its k-point to the true top, and the gap of 2.0 eV is DD-RSH-CAM's by our DFT code. DD-RSH-CAM's share of exact exchange falls from 100% at short range to 13% at long range, which is the inverse of the crystal's electronic permittivity, and is half way between at 0.4 Å. Where a band edge is made of d levels whose shell isn't full, DD-RSH-CAM's gap can be far too wide: by 1 to 3 eV in the monoxides from MnO to NiO (Liu et al., 2020, J. Phys.: Condens. Matter 32, 015502). In our tests it is 0.7 eV too wide in TiO₂, whose shell is empty, and in LiCoO₂, whose cobalt has no moment, it is 6.5 eV where HSE06 gives 4.2.", "As the Fermi level rises through the gap, the defect's charge goes from +2 to 0, then −2. (+2/0) lies 0.72 eV above the valence-band top and 1.26 eV below the conduction-band bottom. It takes more than one electron at once (negative U), and there the charge +1 lies 0.55 eV higher. (0/−2) lies 1.86 eV above the valence-band top and 0.12 eV below the conduction-band bottom. It takes more than one electron at once (negative U), and there the charge −1 lies 0.56 eV higher.", "Counting from the valence-band top, the study from r²SCAN+rVV10's energies, in HSE06's gap of 1.8 eV, has (+2/0) at 0.63 eV; (0/−2) at 1.69 eV. That puts (+2/0) 1.16 eV and (0/−2) 0.09 eV below HSE06's conduction-band bottom.", "At a charge of −2, it has 3 Zr at 2.56 Å and 3 S at 2.66 to 2.69 Å. At a charge of 0, it has 1 S at 2.08 Å, and one S atom has moved 1.1 Å away from it. At a charge of +2, it has 2 S at 2.07 to 2.10 Å.", "At a charge of +2 and 0 at least one starting structure didn't settle, or rearranged the whole cell, and is left out. That near the conduction-band bottom, and at so high a charge, (0/−2) may not lie in the gap at all, given the error of the correction for the cell's size. Not every starting structure settled in the search for a distortion that traps a hole at a charge of −2, so a lower state at a charge of −1 may have been missed."], "on_the_method": {"known_error": "This sort of defect wasn't checked systematically, but donors' levels deeper than 0.1 eV were 0.4 eV from measured ones on average, and anion vacancies' 0.2 eV."}}, "run_times": {"this_property": ["Our DFT code, r²SCAN DFPT permittivity and Born charges with their ground state (6 atoms, 192 k-points, 576-point k-mesh for the density and further k-points of its own for the field's response): 50 s on 4 vCPUs (AMD EPYC).", "Our DFT code, RPA@r²SCAN dielectric matrix at one q-point with its ground state (6 atoms, 9 k-points, 1,246 empty bands, 150 eV screening cutoff): 33 s on 16 vCPUs (Intel Xeon).", "Our DFT code, DD-RSH-CAM single point (6 atoms, 192 k-points): 27 s on 16 vCPUs (Intel Xeon).", "Our DFT code, DD-RSH-CAM's screened stand-in single point with band energies (6 atoms, 192 k-points, bands at 1 k-point): 34 s on 16 vCPUs (Intel Xeon).", "Our DFT code, r²SCAN single point, 2 runs (6 atoms): 6 s (72 k-points) and 8 s (400 k-points) on 4 vCPUs (AMD EPYC).", "Our DFT code, r²SCAN single point with band energies, 4 runs (6 atoms): from 6 s (72 k-points, bands at 24 k-points) to 9 s (72 k-points, bands at 64 k-points) on 4 vCPUs (AMD EPYC), summing to 30 s.", "Our DFT code, HSE06 single point with band energies (6 atoms, 192 k-points, bands at 1 k-point): 22 s on 16 vCPUs (AMD EPYC).", "Our DFT code, r²SCAN DFPT Γ-point phonons, permittivity and Born charges with their ground state (6 atoms, 192 k-points, 576-point k-mesh for the density and further k-points of its own for the field's response): 22 s on 16 vCPUs (AMD EPYC).", "pydefect, finite-size charge corrections, 21 runs: 2 to 3 s each on 4 vCPUs (AMD EPYC), summing to 58 s.", "Its runs, timed or not, include those on the perfect crystal, and the semilocal search for the defect's structures."]}}